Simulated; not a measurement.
{"material": "amorphous Sb₃₇Ge₁₀Te₅₃", "family": "selector and phase-change alloys", "design": {"base": "Te", "second": "Sb", "second_percent": 37, "third": "Ge", "third_percent": 10, "fourth": null, "fourth_percent": 0}, "nominal_atomic_percent": {"Ge": 10.0, "Sb": 37.0, "Te": 53.0}, "method": "One cell of this glass, which learned potentials quenched from the melt and DFT then relaxed. One cell's values scatter about the glass's. The melts were cooled under a load, which was chosen to bring six trial glasses near their measured densities. So fast a quench leaves more disorder than a real glass has, and the composition may really crystallise or unmix. VASP then calculated the cells in r²SCAN+rVV10 at one k-point, without spin. A cell counts as relaxed if no force is over 0.15 eV/Å. A learned potential proposes how the ions follow a strain or a field, and directions in which it slides are pinned. That can leave one cell's modulus a fifth too high. The moduli are Voigt's averages, an upper bound. Neighbours are counted within 0.4 Å of the sum of their covalent radii but not across four-membered rings, and their means are over the atoms. The mean bond length averages each kind of bond's median. The formation energy is from the elements' crystals and molecules, whose runs had their own cutoff and k-meshes, with no correction. The electrons' responses are plain r²SCAN's. The spectrum is of independent electrons on a finer mesh, with the empty bands raised by HSE06's shift. Tauc's line is fitted where α is 100,000 to 400,000 per cm. The index is at 1550 nm, from that spectrum alone. The index leaves out the defects' absorption, below the Tauc gap or under 0.25 eV in r²SCAN. A nearly gapless cell's index can be a fifth from the others'.", "check_against_measurements": {"summary": "Against measurements on chalcogenide films and glasses, this method's mean error, and its root-mean-square error in a change, were: density 3% low and 4% (32 cases, and 1 with no value); Young's modulus 14% low and 20% (32 cases); index 7% high and 11% (18 cases); dielectric constant κ 4% high and 24% (8 cases, and 2 with no value); Tauc gap 22% low and 29% (27 cases). Over amorphous materials of all sorts, they were 1% high and 2% for 50 bond lengths, and 1% high and 13% for 53 coordination numbers. Between like materials the Tauc gap did no better than predicting no change. There were too few cases to judge dielectric constant κ. No formation energy or thermal conductivity was compared.", "properties": {"density": {"bar": "met", "least_change_taken_as_resolved": "10%"}, "Young's modulus": {"bar": "missed, with an error in a change of 20%, against a bar of 13% and 44% for predicting no change", "least_change_taken_as_resolved": "22%"}, "refractive index": {"bar": "missed, with an error in a change of 11%, against a bar of 3.5% and 22% for predicting no change", "least_change_taken_as_resolved": "13%"}, "mean bond length": {"bar": "missed, with an error in a change of 2.7% among films, against a bar of 2% and 22% for predicting no change", "least_change_taken_as_resolved": "4%"}, "mean coordination number": {"bar": "missed, with an error in a change of 13% (15% among films), against a bar of 10% and 69% for predicting no change", "least_change_taken_as_resolved": "17%"}}, "failed": {"Tauc gap, between like materials": "an error in a change of 29%, against a bar of 9% and 24% for predicting no change"}}, "atoms_in_the_cell": {"Ge": 10, "Sb": 38, "Te": 54}, "density_g_per_cm3": 5.897, "youngs_modulus_gpa": 24.11, "mean_coordination": 2.725, "mean_bond_length_angstrom": 2.867, "formation_energy_ev_per_atom": 0.031, "refractive_index": 5.155, "tauc_gap_ev": 0.543, "bulk_modulus_gpa": 19.833, "shear_modulus_gpa": 9.292, "hse06_gap_between_levels_at_gamma_ev": 0.346, "failures": ["It gave no response to a field. Its gap in r²SCAN is under 0.25 eV, which is too narrow for a finite field."], "structure_from_the_learned_potential": {"cubic_cell_side_angstrom": 14.905, "positions_angstrom": {"Ge": [[10.617, 11.146, 1.67], [2.462, 12.198, 1.335], [14.219, 9.706, 1.041], [8.032, 9.869, 4.498], [3.681, 4.098, 14.201], [5.937, 1.389, 11.486], [11.219, 3.16, 9.011], [5.855, 7.542, 7.835], [11.142, 9.019, 13.506], [9.995, 8.496, 7.863]], "Sb": [[2.696, 10.78, 10.492], [4.827, 7.891, 13.256], [12.504, 0.211, 3.866], [2.937, 14.891, 9.646], [0.294, 14.201, 11.757], [1.048, 11.035, 6.831], [13.206, 14.605, 7.927], [0.983, 7.078, 7.659], [3.942, 8.972, 4.503], [12.875, 14.294, 0.433], [0.364, 3.798, 13.943], [2.487, 9.003, 14.55], [10.421, 5.438, 14.84], [5.622, 0.322, 4.072], [9.703, 14.253, 4.103], [14.541, 3.462, 6.136], [1.758, 11.489, 13.183], [13.844, 5.92, 11.019], [13.581, 1.606, 10.829], [7.288, 4.072, 6.925], [9.691, 6.926, 10.506], [0.885, 6.529, 2.257], [5.315, 1.424, 8.833], [12.905, 8.974, 4.583], [6.297, 12.201, 13.736], [5.107, 12.009, 7.58], [4.404, 4.396, 3.518], [4.15, 4.276, 10.193], [11.16, 10.734, 9.004], [1.317, 0.673, 3.201], [7.155, 3.64, 1.719], [9.263, 2.772, 14.835], [6.97, 12.582, 1.598], [12.72, 12.892, 12.763], [10.407, 4.508, 4.029], [2.884, 2.643, 1.746], [8.933, 13.992, 9.888], [7.728, 3.373, 11.738]], "Te": [[14.465, 12.568, 9.542], [13.457, 5.406, 7.923], [11.373, 2.866, 1.878], [8.017, 9.936, 1.654], [11.065, 4.552, 11.438], [3.023, 4.941, 7.698], [3.485, 9.056, 7.388], [2.871, 13.665, 7.015], [3.599, 1.7, 12.529], [9.836, 11.385, 13.284], [8.214, 2.627, 4.517], [12.051, 8.417, 10.87], [5.537, 1.125, 1.343], [4.294, 10.199, 1.448], [2.325, 5.984, 4.669], [13.979, 10.089, 13.301], [11.716, 8.641, 1.39], [6.816, 14.324, 7.456], [4.669, 12.868, 10.599], [7.484, 14.658, 12.891], [4.054, 2.163, 5.505], [10.294, 11.476, 4.43], [13.455, 12.103, 2.142], [0.675, 1.456, 7.811], [8.734, 10.686, 10.656], [13.635, 9.268, 7.339], [1.386, 10.169, 4.125], [7.594, 9.652, 7.781], [10.293, 8.048, 5.216], [12.857, 2.336, 13.511], [3.228, 13.52, 3.581], [6.652, 5.604, 9.872], [9.909, 5.049, 7.472], [5.086, 9.333, 10.883], [14.238, 6.416, 13.884], [8.858, 7.405, 13.339], [10.382, 13.214, 7.566], [8.848, 6.191, 2.196], [0.713, 0.206, 0.43], [13.819, 13.15, 5.585], [11.01, 0.103, 11.681], [3.75, 6.289, 1.179], [5.583, 11.426, 4.713], [8.803, 1.888, 9.128], [6.617, 6.468, 5.481], [0.951, 8.01, 10.287], [3.788, 13.457, 14.215], [11.97, 2.168, 5.892], [0.82, 3.641, 10.953], [9.332, 14.177, 1.286], [13.405, 6.254, 4.084], [6.336, 4.684, 13.986], [0.137, 3.81, 2.076], [2.972, 5.959, 12.252]]}}, "structure_relaxed_by_dft": {"cubic_cell_side_angstrom": 15.107, "positions_angstrom": {"Ge": [[10.671, 11.276, 1.662], [2.457, 12.341, 1.169], [14.416, 10.07, 1.131], [8.174, 9.938, 4.64], [4.072, 4.118, 14.3], [5.94, 1.241, 11.647], [11.179, 3.403, 8.973], [6.035, 7.716, 8.019], [11.361, 9.157, 13.746], [10.073, 8.836, 8.144]], "Sb": [[2.681, 10.797, 10.721], [4.789, 7.901, 13.469], [12.684, 0.042, 4.039], [2.901, 14.828, 9.512], [0.111, 14.623, 11.904], [1.215, 11.35, 6.973], [13.569, 14.829, 8.074], [0.968, 7.116, 7.732], [3.932, 9.109, 4.635], [13.116, 14.618, 0.264], [0.359, 3.856, 13.927], [2.45, 9.123, 14.68], [10.726, 5.4, 0.046], [5.666, 0.329, 4.011], [9.81, 14.367, 4.244], [14.635, 3.443, 6.167], [1.803, 11.688, 13.398], [13.918, 5.968, 11.084], [13.372, 1.603, 10.997], [7.238, 4.143, 6.874], [9.701, 7.216, 10.807], [0.869, 6.686, 2.382], [5.249, 1.307, 8.962], [13.137, 9.22, 4.799], [6.436, 12.222, 13.969], [5.264, 12.088, 7.501], [4.444, 4.564, 3.51], [4.088, 4.178, 10.345], [11.4, 11.015, 9.234], [1.346, 0.725, 2.966], [7.325, 3.797, 1.822], [9.43, 2.783, 0.091], [7.107, 12.678, 1.641], [12.855, 13.133, 12.839], [10.656, 4.379, 4.193], [2.869, 2.886, 1.694], [9.021, 14.307, 9.99], [7.896, 3.21, 11.736]], "Te": [[14.982, 12.833, 9.69], [13.596, 5.484, 7.927], [11.531, 2.648, 2.028], [8.095, 9.989, 1.805], [10.956, 4.718, 11.417], [3.018, 4.909, 7.869], [3.595, 9.134, 7.521], [2.981, 13.853, 6.831], [3.682, 1.752, 12.827], [10.017, 11.556, 13.635], [8.387, 2.666, 4.599], [12.214, 8.503, 11.001], [5.643, 1.338, 1.389], [4.247, 10.303, 1.437], [2.334, 6.045, 4.747], [14.182, 10.411, 13.545], [11.967, 8.831, 1.369], [6.859, 14.518, 7.525], [4.612, 12.867, 10.585], [7.498, 14.734, 13.085], [4.351, 2.291, 5.537], [10.435, 11.602, 4.467], [13.525, 12.492, 2.115], [0.756, 1.544, 7.826], [9.054, 11.009, 10.954], [13.97, 9.478, 7.496], [1.443, 10.445, 4.267], [7.631, 9.958, 7.961], [10.572, 8.224, 5.557], [12.955, 2.476, 13.682], [3.268, 13.784, 3.391], [6.715, 5.372, 10.188], [9.834, 5.213, 7.422], [5.091, 9.302, 11.062], [14.387, 6.463, 13.922], [9.132, 7.451, 13.736], [10.599, 13.489, 7.773], [9.286, 6.214, 2.387], [0.802, 0.208, 0.215], [13.869, 13.133, 5.801], [10.899, 0.176, 12.03], [3.802, 6.258, 1.076], [5.659, 11.511, 4.678], [8.828, 1.939, 9.033], [6.638, 6.649, 5.548], [0.967, 7.863, 10.435], [3.988, 13.593, 14.366], [12.156, 1.962, 6.144], [0.637, 3.573, 11.016], [9.459, 14.272, 1.405], [13.651, 6.534, 4.177], [6.679, 4.679, 14.116], [0.147, 3.999, 2.022], [2.99, 5.861, 12.513]]}}, "run_times": ["melt and quench on a learned NEP in LAMMPS, and an anneal on PET-MAD-S 1.6, 6 runs (98 to 102 atoms): 1,054 to 1,480 s each on 4 vCPUs (AMD EPYC).", "r²SCAN+rVV10 relaxation in VASP, 6 runs (98 to 102 atoms): 763 to 1,452 s each on 16 vCPUs (AMD EPYC, Intel Xeon).", "a step, with no result, 4 runs: 76 to 20,633 s each on 16 vCPUs (AMD EPYC, Intel Xeon).", "r²SCAN+rVV10 elastic constants in VASP, 6 runs (98 to 102 atoms): 1,196 to 2,153 s each on 16 vCPUs (AMD EPYC, Intel Xeon).", "HSE06 levels in VASP, 4 runs (98 to 102 atoms): 171 to 269 s each on 16 vCPUs (AMD EPYC).", "r²SCAN optical spectrum in VASP, 4 runs (98 to 102 atoms): 430 to 812 s each on 16 vCPUs (AMD EPYC, Intel Xeon)."]}